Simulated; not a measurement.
{"material": "amorphous B₀.₉Al₀.₁N₁ on GaN", "family": "amorphous insulators on GaN and silicon carbide", "design": {"channel": "GaN", "host": "B", "guest": "Al", "share": 0.1, "nitrogen": 1}, "what": "one cell of amorphous B₀.₉Al₀.₁N₁", "formula": "Al8B69N77", "method": "Quenched from the melt with the learned potential PET-MAD, which also gave the vibrations, and relaxed with its cell in r²SCAN (our DFT code). The gap with vibrations is from one snapshot, so its difference from the gap at rest is noisy. A gap is at Γ. It passes over one filled level for every 20 anions, and up to as many empty ones that are spread over fewer than ten atoms. The optical permittivity is from r²SCAN in VASP.", "check_against_measurements": {"summary": "Barriers for holes were compared with 18 photoemission values from three groups, mostly of simple oxides on GaN. A change of insulator within one group's values was 0.63 eV off, against 1.03 eV for predicting no change, but among the metal oxides alone it was hardly better than predicting no change. Barriers for electrons failed the same check (1.6 eV off, no better than no change), and oxynitrides, the interface's own dipole and the other properties are unchecked.", "properties": {"barrier for holes": {"bar": "missed, with an error in a change of 0.63 eV, where 0.5 was allowed and predicting no change gives 1.03", "least_change_taken_as_resolved": "0.65 eV"}}, "failed": {"barrier for electrons": "an error in a change of 1.63 eV, against a bar of 0.50 and 1.60 for predicting no change"}}, "known_limit": "Against 12 measured cases on GaN and SiC, ten of this method's conduction edges were within about 0.8 eV, as often high as low. MgO's was about 3 eV too low, and that of an oxide of Al and Ti 1.5 eV too high. So a change in the barrier for electrons between insulators was no better than predicting none.", "caveats": ["By our own rule, a cell is partly crystallised if its cations' strongest Bragg peak is over half a perfect crystal's. Glassy ones have 0.15 to 0.4 of it, and some lie between.", "The hybrid's gaps of these glasses can miss those of real films by about 2 eV either way. Silica's is 9.9 eV against a measured 8.9 (Afanas'ev and Stesmans, 2000), and MgO's barriers on GaN are 2.3 eV for holes and 0.1 for electrons, against a measured 1.2 and 2.8 (Supardan and colleagues, 2019)."], "quench_ps": 13.8, "partly_crystallised": false, "density_g_cm3": 2.111, "optical_permittivity_zz": 3.648, "gap_ev": {"r2scan": 3.249, "hse06": 4.093, "dielectric_dependent_pbe0": 5.055, "dielectric_dependent_pbe0_with_vibrations": 4.761}, "cations": {"Al": {"anions_around": 4.125, "median_bond_angstrom": 1.889}, "B": {"anions_around": 2.986, "median_bond_angstrom": 1.459}}, "largest_force_left_ev_angstrom": 0.048, "structure_from_learned_potential": {"lattice_angstrom": [[11.698, 0.0, 0.0], [0.0, 11.698, 0.0], [0.0, 0.0, 11.698]], "sites_fractional": [["N", 0.8498, 0.8637, 0.1025], ["B", 0.0693, 0.0839, 0.3018], ["B", 0.843, 0.1715, 0.5646], ["N", 0.4095, 0.4288, 0.6973], ["N", 0.174, 0.816, 0.9147], ["N", 0.5273, 0.2398, 0.9936], ["N", 0.7369, 0.0102, 0.2186], ["N", 0.5978, 0.6364, 0.501], ["N", 0.9095, 0.9146, 0.6533], ["N", 0.5836, 0.7855, 0.6509], ["N", 0.1364, 0.4432, 0.5648], ["N", 0.1031, 0.1224, 0.9777], ["B", 0.0543, 0.0399, 0.9056], ["N", 0.3735, 0.8727, 0.3744], ["N", 0.0855, 0.8308, 0.7288], ["B", 0.2433, 0.462, 0.2324], ["Al", 0.5217, 0.6824, 0.9397], ["N", 0.8746, 0.1291, 0.6797], ["N", 0.8916, 0.0854, 0.0899], ["N", 0.6349, 0.2858, 0.4314], ["B", 0.058, 0.8312, 0.9628], ["B", 0.5907, 0.5264, 0.8652], ["N", 0.3738, 0.9812, 0.2002], ["N", 0.0693, 0.1853, 0.2227], ["B", 0.0604, 0.4839, 0.4777], ["N", 0.0758, 0.7599, 0.356], ["B", 0.9047, 0.7522, 0.0894], ["B", 0.0093, 0.4197, 0.987], ["N", 0.5589, 0.153, 0.215], ["N", 0.4382, 0.2134, 0.7899], ["B", 0.1278, 0.3386, 0.623], ["B", 0.9427, 0.3315, 0.509], ["N", 0.8215, 0.3741, 0.7983], ["N", 0.4092, 0.1791, 0.5611], ["B", 0.0512, 0.7037, 0.4633], ["Al", 0.9337, 0.2969, 0.201], ["B", 0.3953, 0.861, 0.4951], ["B", 0.5964, 0.5129, 0.4964], ["B", 0.6246, 0.9283, 0.9934], ["B", 0.1806, 0.0396, 0.7235], ["B", 0.8983, 0.4966, 0.3454], ["N", 0.2919, 0.7752, 0.1898], ["B", 0.1859, 0.8569, 0.8006], ["B", 0.0718, 0.6309, 0.0298], ["N", 0.9999, 0.9436, 0.966], ["B", 0.081, 0.3252, 0.8026], ["B", 0.2358, 0.6642, 0.1503], ["N", 0.37, 0.9214, 0.0238], ["N", 0.833, 0.2859, 0.521], ["N", 0.3218, 0.5557, 0.5409], ["B", 0.9264, 0.5417, 0.1481], ["B", 0.4292, 0.0713, 0.5014], ["B", 0.606, 0.7112, 0.7347], ["Al", 0.0478, 0.0418, 0.1123], ["N", 0.1985, 0.6454, 0.0332], ["N", 0.6244, 0.1182, 0.8425], ["B", 0.8079, 0.1096, 0.1858], ["N", 0.5676, 0.9883, 0.0888], ["B", 0.5224, 0.191, 0.8788], ["B", 0.8295, 0.6857, 0.2717], ["Al", 0.7542, 0.6234, 0.4864], ["N", 0.0792, 0.9713, 0.2512], ["B", 0.8347, 0.0187, 0.6315], ["N", 0.061, 0.4286, 0.8743], ["B", 0.9335, 0.0309, 0.4412], ["B", 0.5236, 0.3795, 0.7126], ["N", 0.834, 0.0632, 0.5056], ["B", 0.555, 0.3267, 0.5164], ["B", 0.2535, 0.7283, 0.9554], ["B", 0.0388, 0.8766, 0.3284], ["N", 0.2231, 0.2125, 0.4526], ["N", 0.4502, 0.0687, 0.3809], ["B", 0.421, 0.3498, 0.2194], ["N", 0.0345, 0.1031, 0.4188], ["N", 0.8207, 0.1854, 0.9159], ["B", 0.9776, 0.1442, 0.7388], ["N", 0.1808, 0.316, 0.7321], ["N", 0.7982, 0.796, 0.511], ["N", 0.9892, 0.2477, 0.8004], ["B", 0.0522, 0.7185, 0.6854], ["B", 0.9065, 0.8172, 0.5775], ["B", 0.094, 0.2342, 0.0256], ["B", 0.7858, 0.8907, 0.2029], ["Al", 0.4743, 0.4066, 0.0228], ["N", 0.556, 0.8397, 0.9437], ["N", 0.875, 0.6557, 0.1614], ["B", 0.7139, 0.3916, 0.7899], ["B", 0.5293, 0.7158, 0.559], ["N", 0.1191, 0.5939, 0.4526], ["B", 0.2063, 0.5361, 0.5355], ["N", 0.2372, 0.0896, 0.6307], ["B", 0.7306, 0.3487, 0.4855], ["B", 0.4294, 0.8406, 0.9555], ["N", 0.7966, 0.2249, 0.2235], ["N", 0.4139, 0.7469, 0.5366], ["B", 0.8927, 0.1897, 0.0111], ["B", 0.2795, 0.3673, 0.0535], ["N", 0.9945, 0.7305, 0.5711], ["N", 0.0676, 0.6178, 0.7471], ["B", 0.0657, 0.5295, 0.8112], ["N", 0.3735, 0.7337, 0.93], ["N", 0.9761, 0.2926, 0.0342], ["B", 0.1523, 0.2801, 0.2065], ["B", 0.4703, 0.2128, 0.6674], ["Al", 0.6885, 0.8729, 0.592], ["B", 0.319, 0.781, 0.3126], ["N", 0.3411, 0.4261, 0.1581], ["N", 0.1995, 0.5778, 0.2361], ["N", 0.0051, 0.7363, 0.0184], ["B", 0.8349, 0.8421, 0.3979], ["N", 0.1809, 0.2989, 0.0873], ["B", 0.7319, 0.0957, 0.9119], ["N", 0.284, 0.6914, 0.3835], ["B", 0.4456, 0.9821, 0.0989], ["N", 0.7135, 0.4686, 0.5041], ["B", 0.0949, 0.1938, 0.4761], ["Al", 0.6555, 0.2751, 0.2783], ["N", 0.7839, 0.803, 0.2926], ["B", 0.013, 0.9258, 0.7151], ["N", 0.706, 0.0003, 0.6677], ["B", 0.8691, 0.2717, 0.8315], ["N", 0.1956, 0.3583, 0.2952], ["B", 0.4071, 0.4734, 0.5852], ["B", 0.859, 0.9646, 0.0228], ["N", 0.4018, 0.9653, 0.5643], ["N", 0.6038, 0.4244, 0.7934], ["N", 0.5641, 0.2865, 0.6367], ["N", 0.9165, 0.4521, 0.2323], ["B", 0.2853, 0.169, 0.5484], ["B", 0.1737, 0.6454, 0.3443], ["N", 0.4983, 0.4392, 0.5039], ["N", 0.3891, 0.265, 0.3066], ["B", 0.2723, 0.2781, 0.3576], ["B", 0.653, 0.0605, 0.7473], ["N", 0.004, 0.5241, 0.0507], ["N", 0.7443, 0.9848, 0.9612], ["B", 0.4012, 0.9755, 0.3177], ["N", 0.9367, 0.9158, 0.3958], ["N", 0.5367, 0.3495, 0.1713], ["N", 0.3323, 0.3816, 0.9493], ["B", 0.4646, 0.1655, 0.3049], ["B", 0.3259, 0.8832, 0.1359], ["N", 0.2594, 0.944, 0.7534], ["N", 0.5487, 0.533, 0.9759], ["B", 0.3436, 0.6628, 0.4824], ["N", 0.0432, 0.2672, 0.5597], ["B", 0.5413, 0.2359, 0.1114], ["B", 0.6235, 0.0446, 0.1817], ["Al", 0.325, 0.3383, 0.8002], ["N", 0.8452, 0.6062, 0.3627], ["B", 0.3128, 0.9887, 0.6487], ["N", 0.0566, 0.0412, 0.769], ["N", 0.6156, 0.6349, 0.8128], ["N", 0.9576, 0.4359, 0.4427]]}, "structure_after_r2scan": {"lattice_angstrom": [[11.685, 0.262, 0.072], [0.262, 11.584, 0.08], [0.072, 0.08, 11.866]], "sites_fractional": [["N", 0.8544, 0.8651, 0.1051], ["B", 0.0683, 0.0826, 0.3022], ["B", 0.8447, 0.174, 0.5687], ["N", 0.4062, 0.4304, 0.6974], ["N", 0.1718, 0.8176, 0.9103], ["N", 0.5195, 0.2406, 0.9944], ["N", 0.7376, 0.0127, 0.219], ["N", 0.6023, 0.6416, 0.5085], ["N", 0.9098, 0.9126, 0.6568], ["N", 0.5747, 0.7912, 0.6539], ["N", 0.1476, 0.4313, 0.5532], ["N", 0.1002, 0.1171, 0.9773], ["B", 0.0518, 0.0374, 0.9057], ["N", 0.3678, 0.8759, 0.3752], ["N", 0.0918, 0.826, 0.7225], ["B", 0.2385, 0.4605, 0.2276], ["Al", 0.5244, 0.6849, 0.9384], ["N", 0.8707, 0.1306, 0.6843], ["N", 0.8901, 0.0867, 0.0897], ["N", 0.6373, 0.2885, 0.4307], ["B", 0.0549, 0.8299, 0.9587], ["B", 0.5816, 0.5219, 0.8626], ["N", 0.3734, 0.9857, 0.2033], ["N", 0.069, 0.183, 0.2214], ["B", 0.0681, 0.4756, 0.4709], ["N", 0.0736, 0.7568, 0.3556], ["B", 0.9111, 0.7523, 0.0919], ["B", 0.0099, 0.4192, 0.9894], ["N", 0.5575, 0.1524, 0.2144], ["N", 0.4358, 0.2156, 0.788], ["B", 0.13, 0.3325, 0.6198], ["B", 0.946, 0.3297, 0.5093], ["N", 0.818, 0.3786, 0.7956], ["N", 0.4079, 0.1778, 0.561], ["B", 0.0497, 0.6991, 0.4621], ["Al", 0.9313, 0.2958, 0.1989], ["B", 0.3927, 0.8616, 0.4929], ["B", 0.5986, 0.5178, 0.4974], ["B", 0.6271, 0.9293, 0.9956], ["B", 0.1793, 0.036, 0.7217], ["B", 0.9046, 0.4951, 0.3461], ["N", 0.2938, 0.7793, 0.1919], ["B", 0.1886, 0.8508, 0.7952], ["B", 0.0797, 0.6292, 0.0315], ["N", 0.9917, 0.9424, 0.9603], ["B", 0.0756, 0.3228, 0.8024], ["B", 0.2412, 0.6677, 0.1522], ["N", 0.3717, 0.9274, 0.0294], ["N", 0.8366, 0.2875, 0.5205], ["N", 0.3189, 0.5599, 0.5439], ["B", 0.9355, 0.5413, 0.1524], ["B", 0.4308, 0.0704, 0.4996], ["B", 0.5971, 0.7132, 0.736], ["Al", 0.0461, 0.0434, 0.1152], ["N", 0.2056, 0.6501, 0.0373], ["N", 0.6259, 0.125, 0.8442], ["B", 0.8062, 0.1119, 0.1845], ["N", 0.5694, 0.9842, 0.094], ["B", 0.5192, 0.1956, 0.8788], ["B", 0.8379, 0.689, 0.2752], ["Al", 0.7583, 0.6239, 0.4852], ["N", 0.0759, 0.9695, 0.2515], ["B", 0.8338, 0.0199, 0.6351], ["N", 0.0563, 0.4253, 0.8759], ["B", 0.9335, 0.0323, 0.4444], ["B", 0.5191, 0.3738, 0.713], ["N", 0.8367, 0.0668, 0.5118], ["B", 0.5572, 0.3288, 0.5182], ["B", 0.2559, 0.7341, 0.9576], ["B", 0.0361, 0.8755, 0.3286], ["N", 0.223, 0.2057, 0.4494], ["N", 0.4532, 0.067, 0.3806], ["B", 0.4178, 0.3489, 0.217], ["N", 0.0344, 0.1024, 0.418], ["N", 0.82, 0.1879, 0.9169], ["B", 0.9757, 0.1436, 0.7377], ["N", 0.1758, 0.3192, 0.7316], ["N", 0.7991, 0.8, 0.5138], ["N", 0.9868, 0.2461, 0.7991], ["B", 0.059, 0.7143, 0.6809], ["B", 0.9084, 0.8185, 0.5783], ["B", 0.0926, 0.2305, 0.0235], ["B", 0.791, 0.8933, 0.2046], ["Al", 0.4618, 0.4103, 0.0239], ["N", 0.5593, 0.8423, 0.944], ["N", 0.8848, 0.6577, 0.1665], ["B", 0.709, 0.3899, 0.7883], ["B", 0.5265, 0.7198, 0.5629], ["N", 0.1209, 0.5886, 0.4489], ["B", 0.2078, 0.5306, 0.5311], ["N", 0.2368, 0.0909, 0.6337], ["B", 0.7343, 0.3496, 0.4798], ["B", 0.4312, 0.8462, 0.9588], ["N", 0.793, 0.2284, 0.2206], ["N", 0.4108, 0.7463, 0.5348], ["B", 0.89, 0.1919, 0.0112], ["B", 0.2725, 0.362, 0.048], ["N", 0.9981, 0.7288, 0.5702], ["N", 0.077, 0.6114, 0.7427], ["B", 0.0707, 0.5252, 0.8107], ["N", 0.3761, 0.7416, 0.9317], ["N", 0.9726, 0.2926, 0.0342], ["B", 0.1504, 0.2768, 0.2035], ["B", 0.4681, 0.2111, 0.6656], ["Al", 0.6875, 0.8725, 0.6008], ["B", 0.3173, 0.7843, 0.3139], ["N", 0.3348, 0.4207, 0.1509], ["N", 0.2024, 0.5806, 0.2361], ["N", 0.0078, 0.7337, 0.0159], ["B", 0.8356, 0.8462, 0.4014], ["N", 0.1778, 0.293, 0.0851], ["B", 0.7325, 0.099, 0.9134], ["N", 0.2822, 0.6936, 0.3833], ["B", 0.4466, 0.9835, 0.1039], ["N", 0.7172, 0.4704, 0.4963], ["B", 0.0956, 0.1893, 0.4759], ["Al", 0.6505, 0.2762, 0.2779], ["N", 0.7902, 0.8075, 0.2964], ["B", 0.0149, 0.9222, 0.7143], ["N", 0.7039, 0.0024, 0.6705], ["B", 0.8667, 0.2735, 0.8316], ["N", 0.1917, 0.3553, 0.2894], ["B", 0.4071, 0.4784, 0.5883], ["B", 0.8626, 0.9646, 0.0228], ["N", 0.4028, 0.964, 0.561], ["N", 0.596, 0.4178, 0.7934], ["N", 0.562, 0.282, 0.6346], ["N", 0.9206, 0.4501, 0.2344], ["B", 0.2841, 0.1678, 0.5492], ["B", 0.1737, 0.6474, 0.3434], ["N", 0.5024, 0.4458, 0.5093], ["N", 0.3889, 0.2669, 0.3079], ["B", 0.2699, 0.2753, 0.3559], ["B", 0.6536, 0.0665, 0.7497], ["N", 0.0147, 0.5213, 0.0555], ["N", 0.745, 0.987, 0.963], ["B", 0.4, 0.9775, 0.3193], ["N", 0.936, 0.9172, 0.3987], ["N", 0.5341, 0.3515, 0.17], ["N", 0.3235, 0.3831, 0.9459], ["B", 0.4664, 0.1651, 0.3059], ["B", 0.3275, 0.8884, 0.1396], ["N", 0.2618, 0.9369, 0.7478], ["N", 0.5421, 0.5311, 0.9729], ["B", 0.3405, 0.6646, 0.4822], ["N", 0.0448, 0.2612, 0.5626], ["B", 0.5386, 0.2371, 0.1101], ["B", 0.623, 0.0432, 0.1827], ["Al", 0.3194, 0.3429, 0.7983], ["N", 0.8543, 0.6087, 0.3657], ["B", 0.316, 0.9864, 0.6488], ["N", 0.0563, 0.0378, 0.768], ["N", 0.6105, 0.6312, 0.8095], ["N", 0.9643, 0.4317, 0.441]]}, "run_times": ["r²SCAN and HSE06 on the channel's crystal in our DFT code (4 atoms): 11 s on 16 vCPUs (Intel Xeon).", "melt, quench and vibrations of the glass with PET-MAD, 6 runs (154 atoms): 3,188 to 6,088 s each on 4 vCPUs (AMD EPYC).", "r²SCAN relaxation of the glass in our DFT code, 5 runs (154 atoms): 129 to 346 s each on 16 vCPUs (AMD EPYC, Intel Xeon).", "levels of the glass in our DFT code, once with HSE06 and twice with dielectric-dependent PBE0, 5 runs (154 atoms): 174 to 491 s each on 16 vCPUs (AMD EPYC, Intel Xeon).", "r²SCAN relaxation of the glass in our DFT code, with no result: 272 s on 16 vCPUs (AMD EPYC).", "melt and quench of the insulator on the channel with PET-MAD, 10 runs (340 atoms): 1,468 to 4,563 s each on 16 vCPUs (AMD EPYC, Intel Xeon).", "r²SCAN relaxation of the stack in our DFT code, 10 runs (430 atoms): 308 to 1,244 s each on 16 vCPUs (AMD EPYC, Intel Xeon)."]}